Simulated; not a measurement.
{"fragment": "N2", "formula": "N2", "covered_by": "acac*, 4 in the cell, or 2.5 a nm²", "abbreviations": {"acac": "acetylacetonate, C5H7O2"}, "face": "Ru(0001)", "about": "Part of a network of reactions for the thermal atomic layer deposition of Ru on itself. The slab was cut from the crystal at rev-vdW-DF2's lattice (a = 2.711, c = 4.276 Å), and is 6.4 Å thick, with its lowest 50% of atoms held. In rev-vdW-DF2's tests of this slab with Cl, CO and an adatom, a finer k-mesh than the energies' moved an energy of adsorption by up to 0.01 eV (0.5%), a wider cell (where the site was the same) by 0.01 eV (0.6%), and more held layers by 0.07 eV (3.3%), where the percentages are of those energies' mean size.", "method": "Plane-wave PAW DFT in our DFT code. rev-vdW-DF2 made the structures and vibrations, from starts that learned potentials proposed, and r²SCAN+rVV10, optB88-vdW and RPBE are single points on those structures. optB88-vdW is close kin to rev-vdW-DF2, so their agreement shows little. RPBE has no dispersion, so it binds large fragments too weakly, to the slab and to each other. A star marks what is adsorbed. Energies are electronic, with no zero-point energy unless they say so. PET-MAD ran with D3 dispersion. The slab is Ru100, with its lowest 50 atoms held, in a cell of 1.59 nm² by 25 Å, with a dipole correction. Its k-mesh is 2×2 shifted for structures and 3×3 shifted for energies, which are extrapolated from a Gaussian smearing of 0.2 eV. Each energy had a search for lower electronic states. rev-vdW-DF2's also tested for a magnet, and the other methods have spin only where it found one. In a bond or a structure the slab's atoms are marked (s) and the layer's (l), and z is from the slab's highest atom under the layer alone. Atoms count as bonded within 1.22 times the sum of their covalent radii plus 0.1 Å, and hollows of different stacking aren't told apart. Wavenumbers are with the slab held still, so by the reduced mass the stretch of a bond to one of its atoms is too low, by up to about half where that atom is much the lighter. The layer is held still too, so the stretch of a heavy atom's bond to one of its light atoms can be several times too low. The layer's copies are spectators, and whatever the equation names is added to them. Every structure has that same count, which stay whole on the slab but are arranged anew, and its energy is taken against the layer alone, as its own search arranged it, which needn't be the lowest way. What is added can squeeze the spectators into the rest of a small cell, which can cost more than on a wide face at this coverage. Only a metal atom that is added, bare or in a complex, may bond to spectators, and not if one of its ligands is their like. Any other bond to one counts as another species, and so as another step. Whether such a layer would form, or last at a process's temperature, isn't tested here.", "the_layer_alone_in_rev-vdW-DF2": {"copies_by_their_bonds": {"C to 1 Ru (×2); O to 1 Ru (×2)": 2, "C to 1 Ru (×3); O to 1 Ru; O to 2 Ru": 1, "C to 1 Ru; H to 1 Ru (×2); O to 1 Ru (×2)": 1}}, "known_errors": ["Against 9 binding energies of H, O and small molecules on Ru, Rh and Ir, derived from measurements, the mean absolute error was 0.33 eV (29% of the mean size) in rev-vdW-DF2, 0.49 (43%) in r²SCAN+rVV10, 0.33 (29%) in optB88-vdW and 0.29 (25%) in RPBE. In rev-vdW-DF2, all of them were too strong. RPBE's error is mostly that of NH₃ and two alkanes, which it binds too weakly or not at all. In rev-vdW-DF2, 7 differences between them of over 0.2 eV (0.61 on average) were 25% off, and 100% had the right sign. So rev-vdW-DF2 missed our pass mark (0.2 eV and 25%, with differences under 50% off and 85% right in sign). Trends between faces are barely tested. No measured case had a halogen, a precursor or a large ligand, or was on Mo or a compound.", "That check is of clean faces. Among spectators only two values were checked, water's binding among O on Ru and CO's barrier to burning among O on Rh (with 0.44 of a layer, against the measured 0.5), and the mean absolute error was 0.18 eV (20% of the mean size) in rev-vdW-DF2, 0.33 (37%) in r²SCAN+rVV10, 0.18 (21%) in optB88-vdW and 0.27 (30%) in RPBE. These are too few for a pass.", "A lower arrangement may exist. A fragment that is no step's reactant has seldom had such a start.", "Of 161 random states and tops on covered faces, a search twice as long from another seed found one lower by over 0.1 eV for 29 (18%), by 1.12 eV at most, and only a higher one for 25. It found one for 1 of the 2 that had none.", "In 14 random cases with no spin in the narrower cells, VASP's r²SCAN+rVV10 gave the saddles' heights over their two ends within 0.008 eV of this program's on average (1.0% of their mean size), and 0.04 eV at worst."], "search": "The learned potential PET-MAD relaxed 73 starts, and then 32 changes to the lowest. Another learned potential relaxed the lowest again. DFT relaxed 4 of the proposed structures.", "reaction": "N2(g) → N2*", "its_energy_eV": {"covered": {"rev-vdW-DF2": -0.73, "r²SCAN+rVV10": -0.8, "optB88-vdW": -0.72, "RPBE": -0.01, "range": "0.79 eV, 140% of their mean size (0.08 eV without RPBE)", "signs": "too near zero to tell"}, "clean": {"rev-vdW-DF2": -0.74, "r²SCAN+rVV10": -0.84, "optB88-vdW": -0.73, "RPBE": -0.31}}, "rise_from_the_clean_face_eV": {"rev-vdW-DF2": 0.01, "r²SCAN+rVV10": 0.04, "optB88-vdW": 0.01, "RPBE": 0.3, "range": "0.29 eV, of values near zero (0.03 eV without RPBE)", "signs": "too near zero to tell"}, "in_rev-vdW-DF2": {"bonded": "N to 1 Ru", "bonded_on_the_clean_face": "N to 1 Ru", "bonds_to_the_slab_Å": {"N2–Ru(s)": [1.94]}, "own_bonds_Å": {"N1–N2": 1.13}, "bader_charge_e": -0.31, "bader_charges_e": {"N1": -0.03, "N2": -0.28}, "work_function_eV": {"the_layer_alone": 3.63, "with_it": 3.8}, "wavenumbers_cm-1": "103 113 355 374 379 2066", "to_the_nearest_spectators_Å": ["N2–H(l) 2.39", "N2–H(l) 2.78", "N2–O(l) 2.94"], "structure_Å": "N1 0.00 0.00 3.03; N2 0.03 -0.10 1.91; Ru(s) 0.06 -0.24 -0.03; H(l) 1.77 -1.62 2.54; H(l) -2.72 -0.24 2.31; O(l) 1.13 2.63 1.91"}, "notes": ["Some of the clean face's values are from a cell of another width."], "run_times": ["a search for a fragment's layers with the learned potential PET-MAD (226 atoms): 8,138 s on 16 vCPUs (AMD EPYC).", "anneals by molecular dynamics, and relaxations with a learned potential, and not DFT (156 atoms): 108 s on one shared H100.", "relaxations with a learned potential, and not DFT, 2 runs (156 to 158 atoms): 3 s each on one shared H100.", "rev-vdW-DF2 relaxation of a slab in our DFT code, 8 runs (156 to 158 atoms): 301 to 1,219 s each on 16 vCPUs (AMD EPYC, Intel Xeon).", "a run of our DFT code that needed more memory (156 atoms): 382 s on 16 vCPUs (AMD EPYC).", "rev-vdW-DF2 single point on a slab in our DFT code, with a search for lower electronic states (156 atoms): 546 s on 32 vCPUs (AMD EPYC).", "a search for a fragment's poses with the learned potential PET-MAD (102 atoms): 145 s on 16 vCPUs (Intel Xeon).", "a search for a fragment's poses among spectators with the learned potential PET-MAD (158 atoms): 686 s on 16 vCPUs (AMD EPYC).", "rev-vdW-DF2 single point on a slab in our DFT code, with a search for lower electronic states, 3 runs (156 to 158 atoms): 96 to 1,331 s each on 16 vCPUs (AMD EPYC, Intel Xeon).", "r²SCAN+rVV10 single point on a slab in our DFT code, with a search for lower electronic states, 2 runs (156 to 158 atoms): 575 to 769 s each on 16 vCPUs (AMD EPYC).", "optB88-vdW single point on a slab in our DFT code, with a search for lower electronic states, 2 runs (156 to 158 atoms): 174 to 190 s each on 16 vCPUs (AMD EPYC).", "RPBE single point on a slab in our DFT code, with a search for lower electronic states, 2 runs (156 to 158 atoms): 143 to 148 s each on 16 vCPUs (AMD EPYC, Intel Xeon).", "rev-vdW-DF2 force constants of an adsorbate by finite differences in our DFT code (158 atoms): 739 s on 16 vCPUs (Intel Xeon)."]}